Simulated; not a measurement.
{"formula": "CoSbS", "space_group": "P2_13", "property": "Pockels effect", "method": {"name": "r²SCAN perturbation theory for χ⁽²⁾, the Raman tensors, the Born charges and the vibrations at Γ, in a clamped cell at 0 K and at low optical frequency", "program": "The DFT code, with our own scripts for combining those by Veithen, Gonze and Ghosez's formula", "known_error": "In our tests on three crystals whose gaps in r²SCAN are under 1.5 eV, CdSe's r was 0.9 times the measured one, GaAs's 1.4 times, and CuCl's had the wrong sign."}, "notes": ["r is in Voigt's notation, with x, y and z along a, b and c. Symmetry gives the entries that aren't listed, and all change sign in the inverted crystal.", "Each largest value is over all polarisations of the light and directions of the field. The field's sense, which isn't given, is the one that makes r positive, and its parts' signs follow that.", "A field E changes the refractive index n by −n³rE/2.", "A direction in square brackets is a lattice vector's.", "The values leave out spin–orbit coupling.", "The remaining notes are on the crystal's structure and ground state.", "A real form can lie above another if it is made at high pressure or temperature. DFT can also misrank two forms, as r²SCAN puts rutile above anatase, and hcp Co above bcc."], "caution": "The crystal's structure or ground state is in some doubt; see the notes after the results.", "structure": {"cell": {"a": 5.832}, "sites": [["Co", "4a", 0.017, 0.017, 0.017], ["Sb", "4a", 0.3734, 0.3734, 0.3734], ["S", "4a", 0.6216, 0.6216, 0.6216]], "relaxed_in": "r²SCAN", "starting_structure": "a calculated one from the Materials Project"}, "values": {"largest_r_pm_per_V": 0.67, "largest_n3r_pm_per_V": 63.1, "largest_n3r_over_the_permittivity_along_the_field_pm_per_V": 2.36, "of_the_largest_r": {"light_polarised": "along [111]", "field": "along [111]", "electrons_part_pm_per_V": 0.62, "ions_part_pm_per_V": 0.05, "clamped_permittivity_along_the_field": 26.7, "vibrations_that_give_most": [{"frequency_cm-1": 219, "part_pm_per_V": 0.15, "kinetic_energy": "38% on Co, 34% on Sb and 28% on S"}, {"frequency_cm-1": 313, "part_pm_per_V": -0.07, "kinetic_energy": "56% on S and 42% on Co"}, {"frequency_cm-1": 128, "part_pm_per_V": 0.04, "kinetic_energy": "73% on Sb and 18% on Co"}]}, "r_pm_per_V": {"r41": 0.58}, "electrons_parts_pm_per_V": {"r41": 0.53}, "ions_parts_pm_per_V": {"r41": 0.05}, "refractive_index": 4.55}, "ground_state": {"method": "r²SCAN", "program": "dft", "energy_above_hull_meV_per_atom": 21, "magnetic_order": "none"}, "notes_on_the_results": {"notes": ["The electrons' response keeps r²SCAN's own gap, which is about 0.9 eV on its k-mesh, though a mesh can miss the band edges. The cell is clamped, as above its acoustic resonances, so the part that a piezoelectric strain adds is left out.", "The product n³r is largest for about the same light and field as r.", "The ratio of n³r to the clamped permittivity along the field is largest for about the same light and field as r.", "The remaining notes are on the crystal's structure and ground state.", "The crystal lies 21 meV per atom above another structure of this formula, a measured one (COD 9004094) in space group Pbca.", "Without spin–orbit coupling, a narrow gap in r²SCAN of a compound of Sb, Te, Hg or Tl can be too wide as well as too narrow."]}, "run_times": {"this_property": ["r²SCAN DFPT Raman tensors and χ⁽²⁾ with their ground state (12 atoms, 4×4×4 k-mesh, 7×7×7 k-mesh for the density and further k-points of its own for the field's response): 2.1 min on 16 vCPUs (Intel Xeon).", "r²SCAN DFPT Γ-point phonons, permittivity and Born charges with their ground state (12 atoms, 108 k-points, further k-points of its own for the field's response): 40 s on 16 vCPUs (AMD EPYC).", "Together these used 45 vCPU-minutes."]}}